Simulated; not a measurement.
{"fragment": "OH", "formula": "HO", "face": "CoSi₂(110)", "about": "Part of a network of reactions for the thermal atomic layer deposition of CoSi2 on itself. The slab was cut from the crystal at rev-vdW-DF2's lattice (a = 5.349 Å), and is 7.6 Å thick, with its lowest 60% of atoms held and Co and Si outermost. In rev-vdW-DF2 its surface energy is 16% above that of the lowest face that was tried, (111), at chemical potentials midway between those of the film's equilibria with its two neighbouring solids. In rev-vdW-DF2's tests of this slab with Cl, CO and an adatom, a finer k-mesh than the energies' moved an energy of adsorption by up to 0.03 eV (1.8%), a wider cell (where the site was the same) by 0.02 eV (1.3%), and more held layers by 0.03 eV (1.8%), where the percentages are of those energies' mean size.", "method": "Plane-wave PAW DFT. rev-vdW-DF2 made the structures and vibrations, from starts that learned potentials proposed, and r²SCAN+rVV10, optB88-vdW and RPBE are single points on those structures. optB88-vdW is close kin to rev-vdW-DF2, so their agreement shows little, and RPBE has no dispersion, so it binds large fragments too weakly. A star marks what is adsorbed. Each fragment is alone in its cell on a clean face, where a film that grows is crowded and rough. Energies are electronic, with no zero-point energy unless they say so. The slab is Co30Si60, with its lowest 54 atoms held, in a cell of 1.21 nm² by 22.5 Å, with a dipole correction. Its k-mesh is 2×2 shifted for structures and 3×3 shifted for energies, which are extrapolated from a Gaussian smearing of 0.2 eV. Each energy had a search for lower electronic states. rev-vdW-DF2's also tested for a magnet, and the other methods have spin only where it found one. Free molecules and solids were relaxed in rev-vdW-DF2 too, in cells and meshes of their own, and each method has one cutoff for them and the slab. Atoms count as bonded within 1.22 times the sum of their covalent radii plus 0.1 Å, and hollows of different stacking aren't told apart. Wavenumbers are with the slab held still, so by the reduced mass the stretch of a bond to one of its atoms is too low, by up to about half where that atom is much the lighter.", "search": "The learned potential PET-MAD relaxed 32 starts, which were made by docking it at random sites. It then tried 16 changes to the lowest. Another learned potential relaxed 48 more starts. DFT relaxed 4 of the proposed structures.", "known_errors": ["Against 9 binding energies of H, O and small molecules on Ru, Rh and Ir, derived from measurements, the mean absolute error was 0.33 eV (29% of the mean size) in rev-vdW-DF2, 0.49 (43%) in r²SCAN+rVV10, 0.33 (29%) in optB88-vdW and 0.29 (25%) in RPBE. In rev-vdW-DF2, all of them were too strong. RPBE's error is mostly that of NH₃ and two alkanes, which it binds too weakly or not at all. In rev-vdW-DF2, 7 differences between them of over 0.2 eV (0.61 on average) were 25% off, and 100% had the right sign. So rev-vdW-DF2 missed our pass mark (0.2 eV and 25%, with differences under 50% off and 85% right in sign). Trends between faces are barely tested. No measured case had a halogen, a precursor or a large ligand, or was on Mo or a compound.", "A random 75 early fragments were searched again, about three times as hard and from another seed. In rev-vdW-DF2 that found a state over 0.1 eV lower (3% of a mean formation energy) in 6 of them, by at most 0.8 eV. The larger ones among them had had about 50 to 65 starts on PET-MAD, where later ones have 112."], "formation_energy_eV": {"reaction": "H2O(g) → OH* + 0.5 H2(g)", "rev-vdW-DF2": -1.02, "r²SCAN+rVV10": -1.13, "optB88-vdW": -1.07, "RPBE": -0.6, "range": "0.53 eV, 55% of their mean size (0.11 eV without RPBE)", "signs": "agree"}, "in_rev-vdW-DF2": {"bonded": "O to 2 Si", "bonds_to_the_slab_Å": {"O1–Si(s)": [1.88, 1.88]}, "own_bonds_Å": {"O1–H2": 0.98}, "bader_charge_e": -0.86, "bader_charges_e": {"O1": -1.45, "H2": 0.59}, "work_function_eV": {"clean": 5.09, "with_it": 4.8}, "largest_move_of_a_slab_atom_Å": 0.09, "wavenumbers_cm-1": "141 255 328 465 878 3556", "poses_and_their_eV_above_it_on_the_structures_mesh": [["O to 2 Si", 0.0], ["O to 1 Co and 1 Si", 0.13], ["O to 1 Co and 1 Si", 0.19]], "structure_Å": "O1 0.00 0.00 1.17; H2 -0.23 0.65 1.87; Si(s) -1.32 -0.47 -0.07; Si(s) 1.33 0.46 -0.07"}, "run_times": ["a search for a fragment's poses with the learned potential PET-MAD (92 atoms): 276 s on 16 vCPUs (Intel Xeon).", "relaxations with a learned potential, and not DFT (92 atoms): 5 s on one shared H100.", "rev-vdW-DF2 relaxation of a slab, 5 runs (90 to 92 atoms): 25 to 122 s each on 16 vCPUs (AMD EPYC, Intel Xeon).", "rev-vdW-DF2 single point on a slab, with a search for lower electronic states, 3 runs (90 to 92 atoms): 28 to 760 s each on 16 vCPUs (AMD EPYC, Intel Xeon).", "r²SCAN+rVV10 single point on a slab, with a search for lower electronic states, 2 runs (90 to 92 atoms): 234 to 274 s each on 16 vCPUs (Intel Xeon).", "optB88-vdW single point on a slab, with a search for lower electronic states, 2 runs (90 to 92 atoms): 46 to 82 s each on 16 vCPUs (AMD EPYC, Intel Xeon).", "RPBE single point on a slab, with a search for lower electronic states, 2 runs (90 to 92 atoms): 50 to 54 s each on 16 vCPUs (AMD EPYC, Intel Xeon).", "rev-vdW-DF2 force constants of an adsorbate by finite differences in the DFT code (92 atoms): 252 s on 16 vCPUs (Intel Xeon)."]}